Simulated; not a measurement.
{"material": "amorphous SiO₂/largely crystalline HfO₂ with an oxide layer of 75% Po and 25% La", "family": "dipole layers between amorphous silica and largely crystalline hafnia", "design": {"dopant": "La", "codopant": "Po", "share": 75}, "added_cations_1e14_per_cm2": {"La": 1.81, "Po": 5.44}, "method": "Learned potentials made this structure. NEP89 quenched the two films, and PET-MAD relaxed them, and then, with every mass set to 25 u, melted the middle of the stack at 5000 K, held it at 3200 K for 4.5 ps, cooled it to 1400 K in 9 ps and then to 100 K, and relaxed it. r²SCAN at 500 eV (PAW, Γ point, dipole correction) then relaxed it for up to 12 steps, towards 0.12 eV/Å. Atoms tagged 0 stayed where the potentials put them, and those tagged 2 moved as one body. The undoped stacks' and crystalline oxides' values were calculated beforehand in the DFT code, with the same PAW files. A threshold shift is the vacuum step of a blank, which is the same stack with a layer of HfO₂, less this stack's.", "check_against_measurements": "This method missed its check: for six elements, differences between mean shifts were 0.32 V off, where 0.25 was allowed and predicting no change gives 0.44. That supports a large change's direction, and not its size. The other quantities are unchecked. No measured shift was compared for Po.", "limits": "There is no silicon channel, gate metal or fixed charge, and the layer was put at the interface by hand. The potentials have no explicit long-range electrostatics. PET-MAD's energies favour large dipoles more than r²SCAN's do, so it probably exaggerates differences between layers. The slab's free faces can set its gap. The melt's height is fixed by an assumed volume for each oxide, which the added thickness mostly repeats.", "note": "This is one small glass. Its step scatters from glass to glass by 0.6 to 1.2 V, depending on the layer, so only the mean of many is a prediction. A state's shares are as the DFT code divides it among the atoms, and another division would give other shares.", "zero_of_the_shifts": "The blank only adds HfO₂ to HfO₂, which should shift nothing, yet its vacuum step lies 0.26 ± 0.05 V from that of the stack with no layer, for an unknown cause. So the zero of these shifts is unsure by about that much, and those from the blank were mostly more negative than the measured ones.", "threshold_shift_of_all_cells_V": {"mean": -0.697, "standard_error": 0.066, "cells": 127, "mean_from_the_stack_with_no_layer": -0.438}, "r2SCAN": {"vacuum_step_hafnia_less_silica_eV": -1.755, "slab_gap_eV": 1.796, "highest_filled_state_shares": {"O": 0.48, "Si": 0.02, "Hf": 0.01, "La": 0.0, "Po": 0.49}, "lowest_empty_state_shares": {"O": 0.39, "Si": 0.02, "Hf": 0.01, "La": 0.01, "Po": 0.56}, "threshold_shift_V": 0.701, "largest_force_left_eV_per_angstrom": 1.255, "dopants": {"La": {"effective_coordination_number": 5.39, "oxygen_bond_angstrom": 2.468, "share_of_its_oxygens_on_Si": 0.6, "share_of_its_oxygens_on_Hf": 0.5}, "Po": {"effective_coordination_number": 3.27, "oxygen_bond_angstrom": 2.082, "share_of_its_oxygens_on_Si": 0.28, "share_of_its_oxygens_on_Hf": 0.5}}, "Si_O_Si_bridges": 39, "oxygens_on_one_Si": 19, "O_O_bonds": 1}, "structure_from_the_learned_potentials": {"cell_angstrom": [10.5, 10.5, 30.0], "elements": "O Si O O O Si Si Si Si O O Si O O Si O O Si O O O Si O O O O O Si Si Si O O O O O Si O Si O Si O O O Si Si O O O Si Si O O Si O Si O O O O O O Si O O Si O O O O O O Si Hf O O Hf O Hf O Hf O O Hf O Hf O O O O O Hf Hf Hf O O Hf O O O Hf O Hf O Hf O O O O Hf Hf Hf Hf O Hf O O O Hf O O O O O Hf O Hf O O O O Hf O O O O Hf O O O O O Hf O O O O La Po O Po O Po O O O O O O O O La O Po O O Po Po", "tags": "00010110100001111010110111100011010001011100000110011110100001100101011122221121112222111111222122112222111122111222211221212211111221112122221111111111111111111111111", "positions_angstrom": [[9.705, 2.914, 5.473], [5.353, 4.503, 6.884], [2.316, 9.972, 5.998], [6.99, 3.339, 10.775], [0.91, 6.389, 7.814], [2.049, 1.653, 12.763], [3.722, 3.104, 10.632], [0.956, 6.766, 6.215], [2.014, 9.258, 11.794], [6.154, 0.969, 8.08], [7.594, 1.298, 5.911], [10.492, 2.656, 8.624], [0.578, 3.699, 7.528], [5.236, 10.077, 10.254], [7.16, 2.48, 12.124], [1.359, 6.702, 10.423], [0.548, 8.547, 11.965], [9.18, 1.547, 6.25], [4.26, 1.967, 9.642], [6.654, 5.392, 6.505], [3.352, 2.405, 12.091], [8.015, 1.721, 19.45], [1.204, 1.643, 9.002], [0.717, 2.123, 12.054], [3.232, 7.024, 17.084], [6.176, 1.201, 12.244], [2.282, 3.899, 10.33], [7.882, 5.614, 7.51], [3.874, 9.891, 6.535], [2.011, 6.292, 9.0], [2.138, 0.028, 12.824], [6.617, 6.09, 10.327], [5.508, 2.968, 6.367], [10.416, 6.211, 12.788], [10.183, 0.298, 5.9], [0.75, 9.684, 6.463], [4.953, 0.424, 5.832], [7.793, 7.189, 9.838], [9.308, 1.839, 7.848], [0.086, 7.077, 11.421], [10.064, 0.394, 10.4], [0.625, 6.677, 15.347], [0.666, 5.363, 5.391], [6.073, 1.426, 6.514], [3.725, 6.947, 6.697], [9.153, 5.271, 6.666], [5.13, 4.514, 8.505], [10.171, 9.427, 16.766], [9.967, 6.04, 14.354], [10.303, 4.247, 6.207], [4.221, 5.457, 6.24], [9.86, 3.07, 10.054], [0.882, 0.114, 9.42], [8.689, 1.945, 12.165], [6.335, 4.507, 9.746], [3.804, 10.355, 8.099], [4.289, 0.591, 19.659], [2.442, 7.147, 5.761], [4.506, 8.368, 6.46], [0.769, 9.697, 8.097], [0.193, 8.203, 5.998], [4.434, 7.313, 18.082], [7.974, 0.421, 18.407], [7.91, 7.113, 8.161], [4.909, 0.551, 9.048], [2.039, 9.938, 10.322], [7.689, 4.542, 8.731], [9.259, 6.902, 10.519], [3.37, 6.848, 8.293], [4.826, 4.292, 10.929], [7.373, 8.634, 10.409], [9.924, 1.859, 11.14], [0.96, 6.516, 24.17], [0.952, 2.513, 22.602], [0.96, 5.039, 22.786], [4.458, 1.262, 24.182], [3.402, 5.55, 13.375], [1.296, 7.264, 20.505], [2.71, 5.365, 24.602], [0.774, 2.345, 20.432], [9.322, 5.75, 17.332], [4.552, 0.745, 15.343], [6.207, 3.925, 23.076], [6.21, 0.113, 24.609], [0.956, 1.258, 24.182], [7.956, 10.292, 22.788], [9.962, 6.395, 20.694], [7.815, 5.674, 19.585], [7.365, 9.128, 15.794], [2.909, 2.284, 16.879], [3.156, 6.742, 15.112], [4.708, 2.376, 20.404], [7.958, 6.514, 24.173], [4.455, 7.762, 22.595], [0.958, 10.294, 22.781], [0.003, 7.324, 17.342], [2.707, 2.555, 24.556], [7.953, 2.515, 22.596], [5.191, 6.893, 14.934], [9.862, 9.952, 19.022], [6.21, 7.805, 24.55], [7.957, 1.263, 24.18], [4.459, 10.29, 22.793], [2.708, 3.923, 23.08], [9.586, 9.094, 20.863], [6.622, 5.11, 16.716], [1.032, 8.568, 18.836], [9.423, 1.285, 20.15], [6.208, 9.176, 23.078], [9.707, 9.179, 23.066], [6.471, 4.496, 18.686], [2.784, 9.86, 19.331], [8.114, 9.632, 13.021], [4.459, 6.509, 24.177], [2.702, 7.808, 24.547], [9.7, 2.559, 24.558], [7.954, 7.764, 22.588], [9.769, 4.916, 19.202], [4.925, 5.91, 18.797], [9.709, 5.37, 24.6], [4.457, 5.038, 22.787], [2.793, 6.063, 20.914], [9.708, 7.81, 24.537], [4.741, 6.395, 20.857], [4.455, 2.511, 22.597], [2.707, 9.176, 23.072], [8.27, 1.414, 15.444], [8.494, 6.67, 14.714], [6.26, 7.774, 20.735], [1.17, 0.598, 19.352], [8.225, 7.494, 20.434], [9.709, 0.115, 24.598], [6.208, 5.363, 24.601], [2.728, 3.011, 20.616], [2.396, 9.012, 21.066], [6.835, 7.0, 15.916], [2.703, 0.113, 24.601], [9.928, 3.766, 20.92], [7.958, 5.042, 22.785], [0.96, 7.764, 22.584], [6.205, 2.556, 24.551], [9.706, 3.927, 23.081], [0.678, 3.388, 18.647], [0.957, 6.071, 18.695], [2.148, 2.097, 14.293], [3.936, 8.058, 19.41], [5.848, 10.434, 17.347], [4.222, 6.407, 11.7], [9.791, 4.368, 14.473], [8.132, 3.495, 15.296], [2.976, 4.75, 15.906], [8.986, 9.966, 14.911], [6.915, 3.362, 13.564], [2.777, 8.673, 14.872], [3.247, 8.277, 12.064], [2.602, 4.744, 9.184], [8.122, 3.174, 18.633], [5.684, 4.41, 20.788], [5.774, 7.993, 17.435], [8.893, 8.126, 18.59], [4.09, 3.171, 14.686], [3.513, 9.808, 17.397], [2.649, 0.047, 15.688], [4.923, 3.154, 18.516], [6.65, 1.764, 20.278], [6.33, 9.591, 11.949], [2.69, 3.961, 17.898]]}, "structure_after_r2SCAN": {"cell_angstrom": [10.5, 10.5, 30.0], "elements": "O Si O O O Si Si Si Si O O Si O O Si O O Si O O O Si O O O O O Si Si Si O O O O O Si O Si O Si O O O Si Si O O O Si Si O O Si O Si O O O O O O Si O O Si O O O O O O Si Hf O O Hf O Hf O Hf O O Hf O Hf O O O O O Hf Hf Hf O O Hf O O O Hf O Hf O Hf O O O O Hf Hf Hf Hf O Hf O O O Hf O O O O O Hf O Hf O O O O Hf O O O O Hf O O O O O Hf O O O O La Po O Po O Po O O O O O O O O La O Po O O Po Po", "tags": "00010110100001111010110111100011010001011100000110011110100001100101011122221121112222111111222122112222111122111222211221212211111221112122221111111111111111111111111", "positions_angstrom": [[9.705, 2.914, 5.473], [5.353, 4.503, 6.884], [2.316, 9.972, 5.998], [7.152, 3.538, 10.888], [0.91, 6.389, 7.814], [2.056, 1.647, 12.754], [3.744, 3.126, 10.546], [0.956, 6.766, 6.215], [1.952, 9.28, 11.763], [6.154, 0.969, 8.08], [7.594, 1.298, 5.911], [10.492, 2.656, 8.624], [0.578, 3.699, 7.528], [5.202, 10.089, 10.272], [7.261, 2.625, 12.204], [1.398, 6.807, 10.378], [0.486, 8.578, 11.95], [9.18, 1.547, 6.25], [4.259, 1.968, 9.571], [6.654, 5.392, 6.505], [3.304, 2.344, 11.945], [8.47, 1.518, 18.932], [1.204, 1.643, 9.002], [0.669, 2.094, 12.14], [3.682, 6.698, 16.884], [6.122, 1.546, 12.38], [2.295, 3.925, 10.323], [7.882, 5.614, 7.51], [3.874, 9.891, 6.535], [2.011, 6.292, 9.0], [2.077, 0.008, 12.832], [6.616, 6.129, 10.304], [5.508, 2.968, 6.367], [10.673, 6.11, 12.653], [10.183, 0.298, 5.9], [0.75, 9.684, 6.463], [4.953, 0.424, 5.832], [7.819, 7.184, 9.817], [9.308, 1.839, 7.848], [0.127, 7.089, 11.371], [10.065, 0.388, 10.39], [1.166, 6.454, 15.127], [0.666, 5.363, 5.391], [6.073, 1.426, 6.514], [3.725, 6.947, 6.697], [9.153, 5.271, 6.666], [5.13, 4.514, 8.505], [10.563, 9.232, 16.576], [10.386, 5.923, 14.226], [10.303, 4.247, 6.207], [4.221, 5.457, 6.24], [9.896, 3.065, 10.067], [0.87, 0.123, 9.406], [8.67, 1.86, 12.139], [6.343, 4.509, 9.78], [3.804, 10.355, 8.099], [4.714, 0.341, 19.5], [2.442, 7.147, 5.761], [4.506, 8.368, 6.46], [0.769, 9.697, 8.097], [0.193, 8.203, 5.998], [4.896, 7.011, 17.852], [8.302, 0.127, 18.09], [7.91, 7.113, 8.161], [4.909, 0.551, 9.048], [2.031, 9.971, 10.307], [7.689, 4.542, 8.731], [9.261, 6.884, 10.537], [3.37, 6.848, 8.293], [4.891, 4.233, 10.873], [7.388, 8.659, 10.317], [9.923, 1.845, 11.148], [1.365, 6.205, 23.883], [1.356, 2.203, 22.315], [1.364, 4.728, 22.499], [4.863, 0.951, 23.896], [3.788, 5.668, 13.06], [1.697, 6.999, 20.22], [3.114, 5.055, 24.315], [1.165, 2.09, 20.13], [9.83, 5.382, 17.016], [4.848, 0.533, 14.973], [6.612, 3.615, 22.789], [6.615, -0.197, 24.322], [1.361, 0.948, 23.895], [8.361, 9.982, 22.501], [10.366, 6.112, 20.445], [8.249, 5.346, 19.278], [7.652, 8.918, 15.555], [3.206, 1.867, 16.766], [3.569, 6.564, 14.879], [4.987, 2.153, 20.134], [8.363, 6.204, 23.886], [4.859, 7.452, 22.308], [1.363, 9.983, 22.494], [0.397, 7.087, 17.056], [3.111, 2.245, 24.27], [8.358, 2.205, 22.31], [5.64, 6.694, 14.786], [10.284, 9.68, 18.681], [6.615, 7.494, 24.263], [8.362, 0.953, 23.894], [4.864, 9.98, 22.507], [3.113, 3.613, 22.794], [9.977, 8.81, 20.547], [7.208, 4.766, 16.404], [1.465, 8.321, 18.544], [9.809, 1.062, 19.714], [6.612, 8.866, 22.791], [10.112, 8.869, 22.78], [6.926, 4.069, 18.575], [3.212, 9.596, 19.066], [8.192, 9.41, 12.92], [4.863, 6.199, 23.89], [3.106, 7.497, 24.261], [10.105, 2.249, 24.272], [8.358, 7.454, 22.301], [10.252, 4.644, 18.905], [5.485, 5.63, 18.524], [10.114, 5.06, 24.313], [4.862, 4.728, 22.5], [3.194, 5.794, 20.629], [10.113, 7.5, 24.251], [5.136, 6.132, 20.584], [4.859, 2.201, 22.31], [3.111, 8.866, 22.786], [8.345, 1.111, 15.282], [9.093, 6.778, 14.754], [6.682, 7.473, 20.484], [1.593, 0.314, 19.139], [8.645, 7.19, 20.145], [10.114, -0.195, 24.311], [6.613, 5.053, 24.314], [3.118, 2.786, 20.424], [2.819, 8.724, 20.788], [7.262, 6.828, 15.73], [3.108, -0.197, 24.314], [10.29, 3.467, 20.639], [8.362, 4.732, 22.498], [1.365, 7.454, 22.297], [6.61, 2.246, 24.265], [10.111, 3.617, 22.794], [1.121, 3.138, 18.42], [1.356, 5.864, 18.434], [2.381, 2.038, 14.252], [4.36, 7.762, 19.164], [6.223, 10.236, 16.899], [4.455, 6.772, 11.503], [10.044, 4.314, 14.354], [8.556, 3.448, 15.354], [3.58, 4.452, 15.575], [9.181, 9.888, 14.684], [7.243, 3.467, 13.686], [3.255, 8.498, 14.711], [3.179, 8.322, 12.028], [2.522, 4.72, 9.127], [8.673, 2.909, 18.035], [6.077, 4.151, 20.536], [6.216, 7.752, 17.246], [9.298, 7.793, 18.287], [4.551, 2.884, 14.11], [3.92, 9.615, 17.148], [2.978, -0.097, 15.496], [5.107, 3.012, 18.221], [7.074, 1.98, 19.613], [6.384, 9.452, 11.903], [3.19, 3.682, 17.468]]}, "run_times": ["melt and quench of 2 cells with the learned potential PET-MAD, 64 runs (167 atoms): 2,121 to 5,614 s each on 4 vCPUs (AMD EPYC, Intel Xeon).", "r²SCAN relaxation, 128 runs (167 atoms): 525 to 2,650 s each on 16 vCPUs (AMD EPYC, Intel Xeon).", "HSE06 single point, 4 runs (167 atoms): 605 to 1,013 s each on 16 vCPUs (AMD EPYC)."]}